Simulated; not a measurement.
{"formula": "Ba2MgPtAu", "space_group": "P4/nmm", "property": "optical response and colour of a metal", "method": {"name": "r²SCAN", "program": "dft", "known_error": "In our tests on 21 metals, its reflectance near 633 nm missed the measured one by 4 percentage points in the median, but by 19 to 28 in copper, TiN and AuAl₂, and in an earlier test by 38 in VN."}, "notes": ["The spectrum is that of independent particles, without local fields or spin–orbit coupling. The free electrons' damping isn't calculated, but taken as 0.1 eV. The transitions between bands are smeared by 0.1 eV, and their lifetimes, which would smooth peaks and dips, are left out.", "A reflectance is a flat surface's at normal incidence, and the colour is that of its mirror reflection in daylight. They and ε are means over polarisations. The film is free-standing and has that mean ε, and the sunlight is AM1.5G. The sphere is far smaller than the wavelength, and a value for a range is a mean over photon energy. The dip is the lowest clear local minimum from 390 to 750 nm, and its place is only rough.", "r²SCAN puts the filled d bands of Au too high, so any transitions from them begin too low, in a true metal by some tenths of an eV.", "The lowest plasmon is taken as the first energy at which ε₁ rises through zero with an ε₂ under 2, or under 5 if that zero is sharp. The strongest peak of energy loss can lie far higher. Over 8 eV ε₁ often grazes zero, so the plasmon can be many eV wide, and another zero could have counted. Its energy hasn't been tested against measurement."], "structure": {"origin_choice": 2, "cell": {"a": 4.508, "c": 15.67}, "sites": [["Ba", "2c", 0.25, 0.25, 0.1973], ["Ba", "2c", 0.25, 0.25, 0.5955], ["Mg", "2a", 0.75, 0.25, 0], ["Pt", "2c", 0.25, 0.25, 0.3913], ["Au", "2c", 0.25, 0.25, 0.8974]], "relaxed_in": "r²SCAN", "starting_structure": "a calculated one from the Alexandria database"}, "values": {"unscreened_plasma_energy_of_free_electrons_eV": 3.09, "least_unscreened_plasma_energy_over_polarisations_eV": 1.55, "polarisation_of_plasmon_and_onset": "across c", "lowest_plasmon_eV": 8.68, "interband_onset_eV": null, "reflectance_percent": {"450 nm": 43, "550 nm": 46, "633 nm": 43, "650 nm": 44}, "permittivity_at_633_nm": {"ε1": 0.0, "ε2": 9.0}, "dip_in_reflectance": {"wavelength_nm": 620, "reflectance_percent": 42}, "interband_ε2": {"0.5 eV": 32, "0.75 eV": 24, "1 eV": 13, "1.25 eV": 16, "1.5 eV": 18, "2 eV": 9.2, "3 eV": 5.7, "5 eV": 4.5}, "plasmonic_quality_−ε1/ε2_at_633_nm": 0.0, "colour_CIELAB": {"L*": 73, "a*": -4, "b*": 3, "C*": 5}, "sunlight_absorbed_by_an_opaque_piece_percent": 49, "daylight_through_a_10_nm_film_percent": 38, "width_of_hyperbolic_range_eV": 0.0, "absorption_of_a_small_sphere_in_water_um2_per_um3": {"400 to 700 nm": 29, "700 to 1350 nm": 8.4}, "mean_interband_ε2_from_800_to_2500_nm": 19}, "ground_state": {"method": "r²SCAN", "program": "dft", "energy_above_hull_meV_per_atom": 57, "magnetic_order": "none"}, "notes_on_the_results": {"notes": ["The free electrons' plasma energy is 3.09 eV (3.6 across c and 1.5 along c). The plasmon is given for light polarised across c, where the crystal conducts best. That polarisation's ε₁ first rises through zero at 2.38 eV, but with an ε₂ of 7.5 that is too damped to count as a plasmon. The lowest zero that is sharp, or has little loss, is the plasmon at 8.68 eV. By axis, the lowest plasmons are: none under 8 eV (a zero at 2.38 eV is too damped) across c and 6.79 eV (a zero at 0.26 eV is too damped) along c.", "Up to 8 eV, the mean ε₂ of the transitions between bands has local peaks of 19 at 1.5 eV, 13 at 2.2 eV and 7.0 at 4.1 eV. For light polarised across c, the ε₂ of the transitions between bands is already over 1 at 0.3 eV, the lowest energy that is looked at, so no onset is given. A clear window, in which it stays under 1 just above the plasmon, is looked for only where the plasmon lies under 5 eV.", "At 633 nm, by axis, ε is −2.1 + 8.5i across c and 4.2 + 10i along c. Depending on the polarisation, it reflects 46% across c and 37% along c, a contrast of 9 points.", "Between 0.5 and 5 eV, a small sphere of it in water absorbs with its most prominent peak at 3.00 eV, where its cross-section for each volume is 45 μm² per μm³ and ε is −1.9 + 5.0i for the polarisation that absorbs most. By 5 eV that cross-section has risen further, to 100. The sphere's plasmon needs ε₁ near −3.5 and a small ε₂.", "From 0.3 eV, the lowest energy that is looked at, to 1.58 eV, ε₁ is negative for one polarisation and positive for another, and that is the widest of several such stretches. But to count as hyperbolic it has to be larger in size than ε₂ in both, and no such range is 0.05 eV wide. Within that stretch it comes nearest at 0.92 eV, where ε is −18 + 18i across c and 14 + 14i along c."]}, "run_times": {"this_property": ["r²SCAN single point with independent-particle optics (10 atoms, 196 k-points, 98-point k-mesh for the optics, 186 bands, k·p interpolation between the k-points): 99 s on 4 vCPUs (AMD EPYC)."]}}